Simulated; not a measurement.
{"subject": "Diffusion of one Nb adatom on Ge(100)-(2×1), with one H on each dimer atom", "series": ["Adatoms on Ge(100)-(2×1), with one H on each dimer atom, in which the adatom changes"], "substrate": "The cell has Ge₅₆H₂₄ and one adatom, in 11.31 × 11.31 Å at 90°, and is 26.2 Å high. The slab was cut from the bulk crystal, with 7 atomic layers and an H-capped back. The lowest 2 layers and their H are held. Its lattice constants are r²SCAN+rVV10's. The clean slab was relaxed in each semilocal method, also from one random shake, which found nothing lower by over 0.02 eV.", "method": {"r²SCAN+rVV10": "Plane-wave PAW in the DFT code, with a cutoff of 510 eV (the middle of a smooth one), 2 × 2 k-points shifted off Γ, Gaussian smearing of 0.01 eV extrapolated to zero, and a dipole correction. Spin is collinear, with a free moment. Each site and saddle is converged to 0.03 eV/Å on DFT's own forces, and each saddle's DFT curvature along its path is negative or nearly zero, unless a doubt says otherwise. Forces had an SCF tolerance of 1e-6 eV an atom, which is looser than the default. Each energy had the default, and the program's search for lower electronic states.", "rev-vdW-DF2": "Converged in the same way in the same cell, with a cutoff of 510 eV. r²SCAN+rVV10's points didn't give its barriers, so it had a search of its own, from those paths.", "PBEsol": "Converged in the same way in the same cell, with a cutoff of 510 eV. r²SCAN+rVV10's points didn't give its barriers, so it had a search of its own, from those paths.", "HSE06+D3(BJ)": "Single points on r²SCAN+rVV10's structures, at 510 eV, with the search for lower electronic states. D3 has its published weights, under which its coefficients can jump along a path, so the barriers are HSE06's without it. Only each route's highest saddle was repeated.", "search": "The learned potential PET-MAD-S v1.6.0, corrected to this case's 371 r²SCAN+rVV10 points, proposed the structures. From 16 unlike places it found 37 sites and traced 74 paths between sites. Exchange with the surface's atoms isn't covered. Every energy here is DFT's, but which sites a saddle joins, and the stability of each point in other directions, rest on that corrected potential. Two uncorrected potentials also relaxed starts on and between the surface's caps. DFT tried 3 proposals of theirs, which gave no site under the lowest until then. Routes that stop at a minimum beneath the surface weren't sought.", "left_out": "The energies have no zero-point or thermal part, and no spin–orbit coupling. The cell is neutral, and the surface has no defects but those named."}, "known_errors": ["Against 87 measured barriers on flat faces, mostly of metals, r²SCAN+rVV10's median error is 26% (0.08 eV), more often too high than too low, which misses our mark of 20%. Between cases that share an adatom or a substrate and differ by over 0.1 eV, it has the right order in 169 of 186 pairs, with a mean error of 47% of the mean difference. The measurements have errors too, and those of different laboratories sometimes differ severalfold. Only 9 of them aren't on metals (Ge(001), Si(001), TiO2(110), graphene), and there the median error is 31% (0.09 eV), or 26% in PBEsol.", "Against 26 measured adsorption energies of metal atoms, nearly all on metals, r²SCAN+rVV10's median error is 26% (0.53 eV; always guessing the measured median gives 15%), and it binds too strongly in 21. That misses our mark of 10%.", "A harder search from other starts, begun on another potential, was made for 19 random cases of this sort (4 slower ones, on the less symmetric faces above all, had not ended, and may do worse). It changed 1 of 18 barriers by over 0.03 eV (+0.12 eV), and 3 more had a value in only one of the searches. Rearranged structures are only met by chance, and it met one over 0.1 eV below the usual search's lowest in 4 of those cases. In one its lowest site was 0.1 eV (3%) lower.", "Thicker or wider slabs of this sort weren't tried with an adatom."], "meanings": "An adsorption energy is from the clean slab and the free atom, and is negative where the atom binds. A barrier for hopping is the highest saddle on the lowest route that was found from the adatom's lowest site to a copy of it, less that site's energy. A structure counts as rearranged, and not as a site, if an atom of the slab has left its place, or if the adatom lies over 2 Å below where it would touch the slab from above (by covalent radii). Hydrogen isn't counted in that height, and at a site the hydrogens may have turned, and one may have left its atom, by up to 4.2 Å.", "doubts": ["Some of these results are doubtful; see the notes after them."], "energies_eV": {"adsorption energy": {"r²SCAN+rVV10": -3.833, "rev-vdW-DF2": -4.69, "PBEsol": -4.919, "HSE06+D3(BJ)": -3.805}, "adsorption energy in the rearranged structure": {"r²SCAN+rVV10": -4.45}}, "not_found": ["r²SCAN+rVV10 has no barrier for hopping in the easiest direction, as it didn't converge on a saddle at the top of the path.", "rev-vdW-DF2 has no barrier for hopping in the easiest direction, as its search ended with no route whose site and highest saddle it had both matched to converged ones.", "PBEsol has no barrier for hopping in the easiest direction, as its search ended at its limit of paths or time with no route for that.", "r²SCAN+rVV10 has no barrier for hopping in any other direction, as its search ended at its limit of paths or time with no route for that."], "agreement_between_methods": ["The adsorption energy spans 1.114 eV among these 4 methods, or 26% of their mean size.", "They agree on the sign of each energy that more than one of them gives."], "sites_and_saddles_in_r²SCAN+rVV10": {"lowest site": {"nearest_neighbours_A": "1 H at 1.76, 1 Ge at 2.52, 1 Ge at 2.59, 1 Ge at 2.68, 1 Ge at 2.70, 1 Ge at 2.82, 1 Ge at 2.83", "height_over_the_clean_slab's_outermost_atom_A": -0.88, "most_displaced_atom_of_the_slab": "H, by 3.26 Å, with its neighbours 1 Nb at 1.76 Å", "adatom's_Bader_charge_e": 1.27, "adatom's_Hirshfeld_moment_muB": 0.79, "cell's_moment_muB": 1.0, "highest_filled_and_lowest_empty_level_at_the_sampled_k_points_from_the_vacuum_eV": {"r²SCAN+rVV10": [-4.97, -4.05], "HSE06+D3(BJ)": [-5.23, -3.79]}, "atoms_around_the_adatom_A": "Nb 0.00 0.00 0.00; H 0.33 0.21 1.72; Ge 2.49 -0.15 -0.35; Ge -0.19 2.57 -0.29; Ge 0.94 -1.63 -1.91; Ge -0.80 -2.57 -0.22; Ge -1.70 1.23 -1.89; Ge -2.66 -0.71 -0.62; H -3.07 -0.21 0.79; Ge -0.32 -0.14 -3.38; H 3.46 -1.30 0.03; H -1.29 3.52 0.26"}, "other site 1": {"energy_over_the_lowest_site_eV": 0.012, "nearest_neighbours_A": "1 H at 1.77, 1 Ge at 2.54, 1 Ge at 2.56, 1 Ge at 2.59, 1 Ge at 2.65, 1 Ge at 2.74, 1 Ge at 2.82, 1 Ge at 3.04", "height_over_the_clean_slab's_outermost_atom_A": -1.17, "most_displaced_atom_of_the_slab": "H, by 3.08 Å, with its neighbours 1 Nb at 1.77 Å", "adatom's_Bader_charge_e": 1.26, "adatom's_Hirshfeld_moment_muB": 0.71, "cell's_moment_muB": 1.0, "highest_filled_and_lowest_empty_level_at_the_sampled_k_points_from_the_vacuum_eV": {"r²SCAN+rVV10": [-5.05, -4.11]}, "atoms_around_the_adatom_A": "Nb 0.00 0.00 0.00; H -0.16 0.48 1.70; Ge 0.20 -2.53 -0.04; Ge -2.56 0.13 0.02; Ge 1.77 -0.98 -1.62; Ge -1.21 1.78 -1.54; Ge 2.61 0.82 0.16; Ge 0.77 2.71 -0.21; Ge 0.18 0.29 -3.03; H 0.34 3.30 1.14; H -3.52 1.17 0.65; H 1.35 -3.51 0.33"}, "other site 2": {"energy_over_the_lowest_site_eV": 0.375, "nearest_neighbours_A": "1 H at 1.78, 1 Ge at 2.48, 1 Ge at 2.51, 1 Ge at 2.57, 1 Ge at 2.62, 1 Ge at 2.70, 1 Ge at 2.89, 1 Ge at 2.97", "height_over_the_clean_slab's_outermost_atom_A": -1.25, "most_displaced_atom_of_the_slab": "H, by 3.00 Å, with its neighbours 1 Nb at 1.78 Å", "adatom's_Bader_charge_e": 1.22, "adatom's_Hirshfeld_moment_muB": 0.09, "cell's_moment_muB": 1.0, "highest_filled_and_lowest_empty_level_at_the_sampled_k_points_from_the_vacuum_eV": {"r²SCAN+rVV10": [-4.76, -4.28]}, "atoms_around_the_adatom_A": "Nb 0.00 0.00 0.00; H -0.55 -0.11 1.69; Ge 1.33 -1.35 -1.60; Ge 2.50 0.27 0.00; Ge -1.16 -2.26 0.42; Ge -0.09 2.62 0.13; Ge -1.75 1.42 -1.48; Ge -2.87 -0.38 -0.12; Ge -0.29 0.04 -2.95; H -3.52 0.27 1.11; H -1.88 -2.83 1.66; H -1.11 3.55 0.84"}, "rearranged structure": {"energy_over_the_lowest_site_eV": -0.617, "place": "beneath the surface", "nearest_neighbours_A": "1 H at 1.77, 1 H at 1.93, 1 Ge at 2.58, 1 Ge at 2.67, 1 Ge at 2.72, 2 Ge at 2.76, 2 Ge at 2.81, 1 Ge at 2.84", "height_over_the_clean_slab's_outermost_atom_A": -2.43, "most_displaced_atom_of_the_slab": "H, by 2.70 Å, with its neighbours 1 Nb at 1.77 Å", "adatom's_Bader_charge_e": 1.08, "adatom's_Hirshfeld_moment_muB": 0.54, "cell's_moment_muB": 1.0, "highest_filled_and_lowest_empty_level_at_the_sampled_k_points_from_the_vacuum_eV": {"r²SCAN+rVV10": [-4.49, -3.8]}, "atoms_around_the_adatom_A": "Nb 0.00 0.00 0.00; H 0.99 1.05 1.02; H 0.29 -0.67 1.79; Ge -1.53 1.45 1.49; Ge 1.40 1.46 -1.75; Ge 1.57 -1.74 1.37; Ge -1.54 -1.41 -1.80; Ge 2.76 0.01 -0.14; Ge -0.07 2.80 -0.15; Ge -0.08 -2.80 -0.25; Ge -2.83 0.02 -0.15; Ge -0.04 0.01 -3.15"}}, "in_the_other_searches": {"rev-vdW-DF2": {"lowest site": {"nearest_neighbours_A": "1 H at 1.79, 2 Ge at 2.56, 1 Ge at 2.57, 1 Ge at 2.61, 1 Ge at 2.75, 1 Ge at 2.81, 1 Ge at 2.92", "size_of_the_adatom's_moment_muB": 0.53}}, "PBEsol": {"lowest site": {"nearest_neighbours_A": "1 H at 1.78, 1 Ge at 2.54, 2 Ge at 2.55, 1 Ge at 2.58, 1 Ge at 2.70, 1 Ge at 2.77, 1 Ge at 2.83", "size_of_the_adatom's_moment_muB": 0.51}}}, "clean_surface": {"band_edges_on_a_Γ_centred_2x2_mesh_from_the_vacuum_eV": {"r²SCAN+rVV10": [-4.9, -3.54], "HSE06+D3(BJ)": [-5.07, -3.34]}, "the_same_at_the_k_points_of_the_adatom's_runs,_which_can_miss_the_edges": {"r²SCAN+rVV10": [-4.93, -3.54], "HSE06+D3(BJ)": [-5.11, -3.32]}}, "free_atom": {"moment_muB": {"r²SCAN+rVV10": 5.0, "rev-vdW-DF2": 5.0, "PBEsol": 5.0, "HSE06+D3(BJ)": 5.0}, "has_fractional_occupations_in": ["rev-vdW-DF2", "PBEsol"]}, "notes_on_the_results": {"doubts": ["The search in r²SCAN+rVV10, rev-vdW-DF2 and PBEsol stopped at its limit of paths or time, with rival routes untraced, so a barrier may be too high.", "The search met a structure in which the atom has gone beneath the surface, or displaced or reacted with its atoms, and which is 0.62 eV lower in r²SCAN+rVV10. So any barriers are those of a metastable adatom, and the barrier to that structure, which wasn't calculated, may be lower.", "In r²SCAN+rVV10 a path between sites that is lower than the hop leads down into a rearranged structure, on the corrected potential. It wasn't counted as a hop, so the atom may well sink or react before it hops, and no rates are given.", "At the lowest site one Ge–H bond has gone from 1.54 to 3.57 Å, with that H 1.76 Å from the adatom. So the adsorption energy includes a partial or whole reaction with the surface, and a hop may break and remake such bonds."]}, "run_times": ["r²SCAN+rVV10 relaxation of a clean slab (80 atoms): 104 s on 16 vCPUs (AMD EPYC).", "search for sites and paths on the learned potential PET-MAD-S v1.6.0 (81 atoms): 1,115 s on 8 vCPUs (AMD EPYC).", "r²SCAN+rVV10 single points that steer the search in the DFT code, 113 runs (81 atoms): 12 to 47 s each on one H100.", "search for sites and paths on the learned potential PET-MAD-S v1.6.0, corrected to the DFT points so far (81 atoms): 4,291 s on 8 vCPUs (Intel Xeon).", "search for sites and paths on the learned potential PET-MAD-S v1.6.0, corrected to the DFT points so far, 13 runs (81 atoms): 3,813 to 7,400 s each on 16 vCPUs (AMD EPYC, Intel Xeon).", "r²SCAN+rVV10 points that settle a minimum, and its search for lower states, in the DFT code, 6 runs (81 atoms): 34 to 59 s each on one H100.", "r²SCAN+rVV10 points that settle a saddle, and its search for lower states, in the DFT code, 17 runs (81 atoms): 34 to 188 s each on one H100.", "search for sites between the caps, on the learned potential PET-MAD-S v1.6.0 (81 atoms): 99 s on 16 vCPUs (AMD EPYC).", "search for sites between the caps, on the learned potential PET-OMat-S v1.0.0 (81 atoms): 96 s on 16 vCPUs (AMD EPYC).", "r²SCAN+rVV10 single point of a clean slab, with the search for lower states, in the DFT code (80 atoms): 138 s on 16 vCPUs (AMD EPYC).", "r²SCAN+rVV10 states of a free atom in the DFT code (1 atoms): 89 s on 8 vCPUs (AMD EPYC).", "r²SCAN+rVV10 single point of a clean slab, for its band edges, in the DFT code (80 atoms): 9 s on one H200.", "rev-vdW-DF2 relaxation of a clean slab, 2 runs (80 atoms): 44 to 374 s each on 16 vCPUs (AMD EPYC 9755, Intel Xeon 6975P-C).", "rev-vdW-DF2 single point of a clean slab, with the search for lower states, in the DFT code (80 atoms): 160 s on 16 vCPUs (AMD EPYC).", "rev-vdW-DF2 states of a free atom in the DFT code (1 atoms): 48 s on 8 vCPUs (AMD EPYC).", "rev-vdW-DF2 points that settle a minimum, and its search for lower states, in the DFT code (81 atoms): 77 s on one H100.", "rev-vdW-DF2 single points that steer the search in the DFT code, 12 runs (81 atoms): 16 to 40 s each on one H100.", "PBEsol relaxation of a clean slab, 2 runs (80 atoms): 28 to 129 s each on 16 vCPUs (Intel Xeon).", "PBEsol single point of a clean slab, with the search for lower states, in the DFT code (80 atoms): 98 s on 16 vCPUs (Intel Xeon).", "PBEsol states of a free atom in the DFT code (1 atoms): 17 s on 8 vCPUs (AMD EPYC).", "PBEsol points that settle a minimum, and its search for lower states, in the DFT code (81 atoms): 56 s on one H100.", "PBEsol single points that steer the search in the DFT code (81 atoms): 66 s on one H100.", "HSE06+D3(BJ) single point of a clean slab, with the search for lower states, in the DFT code (80 atoms): 1,901 s on 32 vCPUs (AMD EPYC 9755).", "HSE06+D3(BJ) states of a free atom in the DFT code (1 atoms): 251 s on 8 vCPUs (AMD EPYC).", "HSE06+D3(BJ) single point of a clean slab, for its band edges, in the DFT code (80 atoms): 112 s on 32 vCPUs (AMD EPYC 9755).", "HSE06+D3(BJ) single points, with the search for lower states, in the DFT code (81 atoms): 46 s on one H100."]}